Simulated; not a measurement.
{"fragment": "CO2", "formula": "CO2", "covered_by": "CO*, 10 in the cell, or 9.8 a nm²", "face": "Ru(0001)", "about": "Part of a network of reactions for the thermal atomic layer deposition of Ru on itself. The slab was cut from the crystal at rev-vdW-DF2's lattice (a = 2.711, c = 4.276 Å), and is 6.4 Å thick, with its lowest 50% of atoms held. In rev-vdW-DF2's tests of this slab with Cl, CO and an adatom, a finer k-mesh than the energies' moved an energy of adsorption by up to 0.01 eV (0.5%), a wider cell (where the site was the same) by 0.01 eV (0.6%), and more held layers by 0.07 eV (3.3%), where the percentages are of those energies' mean size.", "method": "Plane-wave PAW DFT in our DFT code. rev-vdW-DF2 made the structures and vibrations, from starts that learned potentials proposed, and r²SCAN+rVV10, optB88-vdW and RPBE are single points on those structures. optB88-vdW is close kin to rev-vdW-DF2, so their agreement shows little. RPBE has no dispersion, so it binds large fragments too weakly, to the slab and to each other. A star marks what is adsorbed. Energies are electronic, with no zero-point energy unless they say so. PET-MAD ran with D3 dispersion. The slab is Ru64, with its lowest 32 atoms held, in a cell of 1.02 nm² by 25 Å, with a dipole correction. Its k-mesh is 2×2 shifted for structures and 3×3 shifted for energies, which are extrapolated from a Gaussian smearing of 0.2 eV. Each energy had a search for lower electronic states. rev-vdW-DF2's also tested for a magnet, and the other methods have spin only where it found one. In a bond or a structure the slab's atoms are marked (s) and the layer's (l), and z is from the slab's highest atom under the layer alone. Atoms count as bonded within 1.22 times the sum of their covalent radii plus 0.1 Å, and hollows of different stacking aren't told apart. Wavenumbers are with the slab held still, so by the reduced mass the stretch of a bond to one of its atoms is too low, by up to about half where that atom is much the lighter. The layer is held still too, so the stretch of a heavy atom's bond to one of its light atoms can be several times too low. The layer's copies are spectators, and whatever the equation names is added to them. Every structure has that same count, which stay whole on the slab but are arranged anew, and its energy is taken against the layer alone, as its own search arranged it, which needn't be the lowest way. What is added can squeeze the spectators into the rest of a small cell, which can cost more than on a wide face at this coverage. Only a metal atom that is added, bare or in a complex, may bond to spectators, and not if one of its ligands is their like. Any other bond to one counts as another species, and so as another step. Whether such a layer would form, or last at a process's temperature, isn't tested here.", "the_layer_alone_in_rev-vdW-DF2": {"copies_by_their_bonds": {"C to 3 Ru": 7, "C to 1 Ru": 3}}, "known_errors": ["Against 9 binding energies of H, O and small molecules on Ru, Rh and Ir, derived from measurements, the mean absolute error was 0.33 eV (29% of the mean size) in rev-vdW-DF2, 0.49 (43%) in r²SCAN+rVV10, 0.33 (29%) in optB88-vdW and 0.29 (25%) in RPBE. In rev-vdW-DF2, all of them were too strong. RPBE's error is mostly that of NH₃ and two alkanes, which it binds too weakly or not at all. In rev-vdW-DF2, 7 differences between them of over 0.2 eV (0.61 on average) were 25% off, and 100% had the right sign. So rev-vdW-DF2 missed our pass mark (0.2 eV and 25%, with differences under 50% off and 85% right in sign). Trends between faces are barely tested. No measured case had a halogen, a precursor or a large ligand, or was on Mo or a compound.", "That check is of clean faces. Among spectators only two values were checked, water's binding among O on Ru and CO's barrier to burning among O on Rh (with 0.44 of a layer, against the measured 0.5), and the mean absolute error was 0.18 eV (20% of the mean size) in rev-vdW-DF2, 0.33 (37%) in r²SCAN+rVV10, 0.18 (21%) in optB88-vdW and 0.27 (30%) in RPBE. These are too few for a pass.", "A lower arrangement may exist. A fragment that is no step's reactant has seldom had such a start.", "Of 161 random states and tops on covered faces, a search twice as long from another seed found one lower by over 0.1 eV for 29 (18%), by 1.12 eV at most, and only a higher one for 25. It found one for 1 of the 2 that had none.", "In 14 random cases with no spin in the narrower cells, VASP's r²SCAN+rVV10 gave the saddles' heights over their two ends within 0.008 eV of this program's on average (1.0% of their mean size), and 0.04 eV at worst."], "search": "The learned potential PET-MAD relaxed 56 starts, and then 32 changes to the lowest. Another learned potential relaxed the lowest again. DFT relaxed 5 of the proposed structures.", "reaction": "CO2(g) → CO2*", "its_energy_eV": {"covered": {"rev-vdW-DF2": -0.49, "r²SCAN+rVV10": -0.65, "optB88-vdW": -0.57, "RPBE": 0.27, "range": "0.92 eV, 186% of their mean size (0.16 eV without RPBE)", "signs": "differ, but only by RPBE's"}, "clean": {"rev-vdW-DF2": -0.5, "r²SCAN+rVV10": -0.74, "optB88-vdW": -0.45, "RPBE": 0.37}}, "rise_from_the_clean_face_eV": {"rev-vdW-DF2": 0.02, "r²SCAN+rVV10": 0.09, "optB88-vdW": -0.12, "RPBE": -0.1, "range": "0.21 eV, of values near zero (0.21 eV without RPBE)", "signs": "differ"}, "in_rev-vdW-DF2": {"bonded": "no bond to the slab", "bonded_on_the_clean_face": "O to 1 Ru (×2); C to 3 Ru", "bonds_to_the_slab_Å": "none, and the nearest contact is 2.44 Å", "own_bonds_Å": {"O1–C2": 1.16, "C2–O3": 1.18}, "bader_charge_e": 0.0, "bader_charges_e": {"O1": -1.04, "C2": 2.21, "O3": -1.17}, "work_function_eV": {"the_layer_alone": 6.91, "with_it": 6.78}, "wavenumbers_cm-1": "16 27 87 148 153 595 596 1326 2369", "to_the_nearest_spectators_Å": ["O3–C(l) 3.07", "C2–O(l) 3.08", "O3–C(l) 3.09"], "structure_Å": "O1 0.00 0.00 4.65; C2 -0.04 0.06 3.49; O3 -0.08 0.13 2.32; C(l) 2.49 1.60 1.52; O(l) -0.07 -2.91 2.69; C(l) -0.06 3.09 1.42"}, "notes": ["CO2* is bound differently on the clean face (O to 1 Ru (×2); C to 3 Ru), so the two faces' values are of unlike states."], "run_times": ["a search for a fragment's layers with the learned potential PET-MAD (104 atoms): 2,716 s on 16 vCPUs (AMD EPYC).", "anneals by molecular dynamics, and relaxations with a learned potential, and not DFT (84 atoms): 67 s on one shared H100.", "relaxations with a learned potential, and not DFT, 2 runs (84 to 87 atoms): 2 s each on one shared H100.", "rev-vdW-DF2 relaxation of a slab in our DFT code, 9 runs (84 to 87 atoms): 60 to 324 s each on 16 vCPUs (AMD EPYC, Intel Xeon).", "rev-vdW-DF2 single point on a slab in our DFT code, with a search for lower electronic states, 5 runs (84 to 87 atoms): 28 to 1,227 s each on 16 vCPUs (AMD EPYC, Intel Xeon).", "a search for a fragment's poses with the learned potential PET-MAD (67 atoms): 136 s on 16 vCPUs (AMD EPYC).", "a search for a fragment's poses among spectators with the learned potential PET-MAD (87 atoms): 316 s on 16 vCPUs (AMD EPYC).", "r²SCAN+rVV10 single point on a slab in our DFT code, with a search for lower electronic states, 2 runs (84 to 87 atoms): 139 to 264 s each on 16 vCPUs (AMD EPYC, Intel Xeon).", "optB88-vdW single point on a slab in our DFT code, with a search for lower electronic states, 2 runs (84 to 87 atoms): 79 to 328 s each on 16 vCPUs (Intel Xeon).", "RPBE single point on a slab in our DFT code, with a search for lower electronic states, 2 runs (84 to 87 atoms): 48 to 68 s each on 16 vCPUs (AMD EPYC, Intel Xeon).", "rev-vdW-DF2 force constants of an adsorbate by finite differences in our DFT code (87 atoms): 1,201 s on 16 vCPUs (Intel Xeon)."]}